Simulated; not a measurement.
{"formula": "SrCaGa4O8", "space_group": "Imm2", "property": "effective masses", "method": {"name": "r²SCAN without spin–orbit coupling or phonons, as the bare bands' conductivity masses, averaged over each edge's carriers at 300 K", "program": "The DFT code and BoltzTraP2 26.3.1", "known_error": "We have no test on bands as narrow as its holes', whose masses depend strongly on the functional, and whose real carriers often hop as small polarons, while in our tests the electrons' masses of 12 semiconductors were 8% off HSE06's."}, "notes": ["A carrier's mass is the harmonic mean over directions.", "The distance to the next band is the least at one k-point, among the states within 0.1 eV of the edge.", "Coordinates of k are in the reciprocal axes of the conventional cell.", "The remaining notes are on the crystal's structure and ground state.", "The gap in r²SCAN is typically 20 to 30% too narrow, by our tests."], "caution": "Some of these results are doubtful; see the notes after them.", "structure": {"cell": {"a": 8.135, "b": 9.25, "c": 5.165}, "sites": [["Sr", "2a", 0, 0, 0], ["Ca", "2b", 0, 0.5, 0.4886], ["Ga", "8e", 0.2153, 0.1641, 0.4809], ["O", "4c", 0.3141, 0, 0.3429], ["O", "4d", 0, 0.1611, 0.3859], ["O", "8e", 0.231, 0.16, 0.8367]], "relaxed_in": "r²SCAN", "starting_structure": "a calculated one from the Open Quantum Materials Database"}, "values": {"electron_mass_mₑ": 0.37, "electron_masses_by_direction_mₑ": {"along b": 0.34, "along c": 0.36, "along a": 0.43}, "electron_density_of_states_mass_mₑ": 0.37, "effective_density_of_conduction_states_at_300_K_per_cm3": 5.6e+18, "conduction_bottom_at": "Γ", "distance_to_the_next_conduction_band_eV": 3.08, "hole_mass_mₑ": 22, "hole_masses_by_direction_mₑ": {"along b": 14, "along c": 28, "along a": 39}, "hole_density_of_states_mass_mₑ": 22, "effective_density_of_valence_states_at_300_K_per_cm3": 2.6e+21, "valence_top_at": "zone-boundary point k = (0.5, 0.5, 0.5)", "distance_to_the_next_valence_band_eV": 0.14}, "ground_state": {"method": "r²SCAN", "program": "dft", "energy_above_hull_meV_per_atom": 64, "magnetic_order": "none"}, "notes_on_the_results": {"notes": ["HSE06 puts the valence top at zone-boundary point k = (0, 1, 0), so the holes' masses may differ from these."]}, "run_times": {"this_property": ["r²SCAN single point with band energies, 3 runs (14 atoms, 45 k-points): from 17 s (bands at 54 k-points) to 66 s (bands at 79 k-points) on 4 vCPUs (Intel Xeon), summing to 2.2 min.", "r²SCAN single point with band energies, 3 runs (14 atoms, 45 k-points): from 17 s to 26 s (both of those: bands at 320 k-points) on 16 vCPUs (AMD EPYC), summing to 62 s.", "BoltzTraP2, band interpolation and Boltzmann transport (14 atoms, 4 bands, 341 irreducible k-points): 16 s on 4 vCPUs (AMD EPYC).", "Together these used 27 vCPU-minutes."]}}